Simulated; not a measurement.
{"formula": "Tl3PmTb2S6", "space_group": "C2/m", "property": "effective masses", "method": {"name": "r²SCAN+rVV10 without spin–orbit coupling or phonons, as the bare bands' conductivity masses, averaged over each edge's carriers at 300 K", "program": "Our DFT code and BoltzTraP2 26.3.1", "known_error": "We have no test with 4f electrons in the core, and in our tests against HSE06 with spin–orbit coupling, r²SCAN's mean masses were 8% off for the electrons of 12 semiconductors and 13% off for the holes of nine, which were mostly too light."}, "notes": ["A carrier's mass is the harmonic mean over directions.", "The distance to the next band is the least at one k-point, among the states within 0.1 eV of the edge.", "Spin–orbit coupling on its heavy atoms can change the masses markedly.", "Real 4f levels, which are left out, can lie within the gap, and then take the place of a band edge.", "Coordinates of k are in the reciprocal axes of the conventional cell.", "The remaining notes are on the crystal's structure and ground state.", "Pm and Tb are calculated as trivalent, with their 4f electrons held in the core, so those moments and levels are left out. Their PAW files are pslibrary's, regenerated with an added f projector that was set by agreement with VASP.", "The gap in r²SCAN+rVV10 is typically 20 to 30% too narrow, by our tests.", "The ground state's values with spin–orbit coupling are our DFT code's without it, plus the changes that VASP finds in r²SCAN, since our DFT code can't add it with our PAW files that hold 4f electrons in the core."], "caution": "Some of these results are doubtful; see the notes after them.", "values": {"electron_mass_mₑ": 0.91, "electron_masses_by_direction_mₑ": {"along a": 0.63, "along b": 0.66, "normal to the ab plane": 5.2}, "electron_density_of_states_mass_mₑ": 4.0, "effective_density_of_conduction_states_at_300_K_per_cm3": 2e+20, "conduction_bottom_at": "zone-boundary point k = (0.5, 0.5, −0.5)", "distance_to_the_next_conduction_band_eV": 0.01, "hole_mass_mₑ": 0.36, "hole_masses_by_direction_mₑ": {"normal to the ab plane": 0.21, "along b": 0.56, "along a": 0.56}, "hole_density_of_states_mass_mₑ": 0.39, "effective_density_of_valence_states_at_300_K_per_cm3": 6e+18, "valence_top_at": "zone-boundary point k = (0, 0, 0.5)", "distance_to_the_next_valence_band_eV": 1.05}, "structure": {"cell": {"a": 7.001, "b": 12.124, "c": 7.805, "beta": 107.39}, "sites": [["Tl", "2a", 0, 0, 0], ["Tl", "4g", 0, 0.3343, 0], ["Pm", "2d", 0, 0.5, 0.5], ["Tb", "4h", 0, 0.1667, 0.5], ["S", "4i", 0.2277, 0, 0.7016], ["S", "8j", 0.2376, 0.3302, 0.7031]], "relaxed_in": "r²SCAN+rVV10", "starting_structure": "a calculated one from the Alexandria database"}, "ground_state": {"method": "r²SCAN+rVV10", "program": "our DFT code", "energy_above_hull_meV_per_atom": 1, "magnetic_order_without_4f_moments": "none"}, "notes_on_the_results": {"notes": ["HSE06 puts the conduction bottom at zone-boundary point k = (0, 1, 0), so the electrons' masses may differ from these."]}, "run_times": {"this_property": ["Our DFT code, r²SCAN+rVV10 single point with band energies, 6 runs (12 atoms, 30 k-points): from 4 s (bands at 55 k-points) to 37 s (bands at 259 k-points) on 16 vCPUs, summing to 1.8 min.", "Our DFT code, r²SCAN+rVV10 single point with band energies (12 atoms, 30 k-points, bands at 1 k-point): 20 s on 4 vCPUs (Intel Xeon).", "BoltzTraP2, band interpolation and Boltzmann transport (12 atoms, 4 bands, 697 irreducible k-points): 43 s on 4 vCPUs (AMD EPYC).", "Together these used 33 vCPU-minutes."]}}